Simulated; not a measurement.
{"formula": "BaTaNbS6", "space_group": "P3", "property": "Raman spectrum", "method": {"name": "harmonic modes at Γ, from force constants by displacements in r²SCAN+rVV10, and Born charges and Raman tensors by perturbation theory in r²SCAN, with Placzek's formula for a powder's areas at 532 nm and 300 K, off resonance", "program": "The DFT code, with our own scripts for the modes, their symmetries and their areas", "known_error": "In our tests on 40 insulators, half of 110 measured Raman lines were met within 1.4%, and nine in ten within 7%; the line of largest area was the one that is measured strongest in 8 of 10 crystals (whose spectra we took from memory), and no efficiency was set against a measured one."}, "notes": ["Strongest means of largest area. Widths aren't calculated, and a narrow line may stand taller.", "Only a few kinds of bond are examined in naming a mode's motion, so it may also stretch others.", "Polar modes are given at their transverse frequencies, with only the Raman area that is scattered within about 15 cm⁻¹ of those. Their longitudinal and oblique waves scatter at other frequencies, and are left out of the lines, the total and the shares.", "Stability away from Γ wasn't calculated.", "The values leave out spin–orbit coupling.", "The remaining notes are on the crystal's structure and ground state.", "The gap in r²SCAN+rVV10 is typically 20 to 30% too narrow, by our tests."], "caution": "Some of these results are doubtful; see the notes after them.", "structure": {"cell": {"a": 6.335, "c": 6.305}, "sites": [["Ba", "1a", 0, 0, 0], ["Ta", "1b", "1/3", "2/3", 0.3879], ["Nb", "1c", "2/3", "1/3", 0.4125], ["S", "3d", 0.0043, 0.3545, 0.6054], ["S", "3d", 0.478, 0.4741, 0.1413]], "relaxed_in": "r²SCAN+rVV10", "starting_structure": "a calculated one from the Alexandria database"}, "values": {"lines_allowed_by_symmetry": 16, "strongest_line_cm-1": 122, "strongest_line_percent_of_area": 23, "strongest_line_efficiency_1e-9_per_cm_per_sr": 6800, "total_efficiency_1e-9_per_cm_per_sr": 30000, "lines": [{"frequency_cm-1": 50, "symmetry": "A", "area_percent_of_strongest": null, "kinetic_energy_and_motion": "Nb 42%, Ta 31%, S 19%"}, {"frequency_cm-1": 58, "symmetry": "A", "area_percent_of_strongest": 30, "kinetic_energy_and_motion": "Ba 62%, Ta 23%"}, {"frequency_cm-1": 59, "symmetry": "E", "area_percent_of_strongest": 37, "kinetic_energy_and_motion": "Ba 48%, S 42%"}, {"frequency_cm-1": 100, "symmetry": "E", "area_percent_of_strongest": 66, "kinetic_energy_and_motion": "S 47%, Ta 27%, Ba 22%"}, {"frequency_cm-1": 122, "symmetry": "A", "area_percent_of_strongest": 100, "kinetic_energy_and_motion": "S 91%"}, {"frequency_cm-1": 128, "symmetry": "E", "area_percent_of_strongest": 26, "kinetic_energy_and_motion": "Nb 39%, S 37%, Ta 22%"}, {"frequency_cm-1": 142, "symmetry": "A", "area_percent_of_strongest": 2, "kinetic_energy_and_motion": "S 90%"}, {"frequency_cm-1": 196, "symmetry": "E", "area_percent_of_strongest": 31, "kinetic_energy_and_motion": "S 86%"}, {"frequency_cm-1": 254, "symmetry": "E", "area_percent_of_strongest": 11, "kinetic_energy_and_motion": "S 89%"}, {"frequency_cm-1": 281, "symmetry": "E", "area_percent_of_strongest": 8, "kinetic_energy_and_motion": "S 93%"}, {"frequency_cm-1": 301, "symmetry": "E", "area_percent_of_strongest": 28, "kinetic_energy_and_motion": "S 92%; stretches Ta–S"}, {"frequency_cm-1": 304, "symmetry": "A", "area_percent_of_strongest": 9, "kinetic_energy_and_motion": "S 94%; stretches Ta–S"}, {"frequency_cm-1": 347, "symmetry": "A", "area_percent_of_strongest": 12, "kinetic_energy_and_motion": "S 67%, Nb 27%; stretches Nb–S"}, {"frequency_cm-1": 361, "symmetry": "E", "area_percent_of_strongest": 20, "kinetic_energy_and_motion": "S 81%; stretches Nb–S and Ta–S"}, {"frequency_cm-1": 369, "symmetry": "A", "area_percent_of_strongest": 57, "kinetic_energy_and_motion": "S 95%; stretches Nb–S"}, {"frequency_cm-1": 406, "symmetry": "A", "area_percent_of_strongest": 4, "kinetic_energy_and_motion": "S 98%; stretches Ta–S"}], "optical_modes_by_where_symmetry_allows_them": {"Raman and infrared": "8A + 8E"}, "mean_electronic_permittivity": 8.37}, "ground_state": {"method": "r²SCAN+rVV10", "program": "dft", "energy_above_hull_meV_per_atom": 69, "magnetic_order": "none"}, "notes_on_the_results": {"notes": ["Its lines under 50 cm⁻¹ aren't counted among the strongest, in the shares or in the efficiencies. They lie close to the laser's own line, and their areas go nearly as the inverse square of an unsure frequency. As calculated, and in percent of the strongest line above 50 cm⁻¹, the area is 27 at 50 cm⁻¹.", "The line at 100 cm⁻¹ is 66% as strong as the strongest, so the calculation's error could make them change places.", "In the vibration at 122 cm⁻¹, with the largest move of an atom taken as 0.1 Å, the first-order changes of length include −0.04 to +0.05 Å for Ba–S (3.14 to 3.44 Å long, and changing most at 3.44).", "For the three strongest lines above 50 cm⁻¹, the sites with at least 15% of the kinetic energy are: S1 (74%) and S2 (16%) in the A line at 122 cm⁻¹; S1 (43%), Ta (27%) and Ba (22%) in the E line at 100 cm⁻¹; S2 (65%) and S1 (31%) in the A line at 369 cm⁻¹. An element's sites are numbered in the structure's order.", "With a least direct gap of only 1.48 eV in r²SCAN+rVV10, the Raman strengths are rough, and in our test a gap of 1.2 eV gave ZnO the wrong strongest line. They grow fast as a gap narrows, so any error in the gap shows in them, and a laser of 2.33 eV that is near the real gap, or above it, gives other strengths, by resonance.", "The remaining notes are on the crystal's structure and ground state.", "The crystal's relaxation moved far from the starting structure."]}, "run_times": {"this_property": ["r²SCAN+rVV10 finite-difference Γ-point phonons with their ground state (9 atoms, 5×5×5 k-mesh): 55 s on 16 vCPUs (AMD EPYC).", "r²SCAN DFPT permittivity and Born charges with their ground state (9 atoms, 5×5×5 k-mesh, further k-points of its own for the field's response): 12 s on 16 vCPUs (Intel Xeon).", "r²SCAN DFPT Raman tensors and χ⁽²⁾ with their ground state (9 atoms, 4×4×4 k-mesh, 6×6×6 k-mesh for the density and further k-points of its own for the field's response): 2.3 min on 16 vCPUs (AMD EPYC).", "Together these used 55 vCPU-minutes."]}}